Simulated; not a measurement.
{"formula": "Li2Mn2As2H", "space_group": "I4/mmm", "property": "relaxed structure and formation energy", "method": {"name": "r²SCAN", "program": "dft", "known_error": "On magnetic metals in our tests, it missed measured formation enthalpies by 0.08 eV per atom and volumes by 2% on average. Its competing phases and elements may have used any of our builds. Put on one zero, their energies agreed within 0.13 meV per atom in nine of ten, but about one magnetic run in fifty ended in another state."}, "notes": ["A learned potential took the relaxation's first steps, and DFT finished it. No distortion of lower symmetry was looked for, except any that an order of spins or orbitals brings, so the crystal may be unstable against one.", "The hull is built from a list of measured and predicted phases of these elements, in the same method. Most of those were relaxed by a learned potential and then loosely by DFT, which in a few left the potential's cell as it was.", "In our tests the cohesive energies of 22 transition metals missed by 0.4 eV per atom on average, and a compound carries its elements' errors in proportion.", "The states at the Fermi level are averaged over about 0.1 eV.", "Our list of phases has no other structure of this formula, so none was compared.", "r²SCAN can give a metal moments that are too large, or that the real one lacks, and can choose the wrong order."], "structure": {"cell": {"a": 3.897, "c": 13.417}, "sites": [["Li", "4e", 0, 0, 0.1754], ["Mn", "4c", 0, 0.5, 0], ["As", "4e", 0, 0, 0.3732], ["H", "2a", 0, 0, 0]], "relaxed_in": "r²SCAN", "before_relaxation": {"source": "a calculated one from the Alexandria database", "space_group": "I4/mmm", "cell": {"a": 3.715, "c": 13.246}, "sites": [["Li", "4e", 0, 0, 0.1706], ["Mn", "4c", 0, 0.5, 0], ["As", "4e", 0, 0, 0.3728], ["H", "2a", 0, 0, 0]]}}, "values": {"formation_energy_eV_per_atom": -0.549, "energy_above_hull_meV_per_atom": 62, "cohesive_energy_eV_per_atom": 3.08, "band_gap_eV": 0.0, "states_at_fermi_level_per_eV_per_atom": 0.26, "unenhanced_sommerfeld_coefficient_mJ_per_K2_per_mol_of_atoms": 0.61, "density_g_per_cm3": 4.48, "volume_Å3_per_atom": 14.55, "magnetic_order": "antiferromagnetic", "kind_of_order_is_decided_in_this_method": true, "net_moment_μB_per_formula_unit": 0.0, "dimensions_of_bonding": 3, "is_polar": false, "nearest_neighbours_Å": {"Mn–H": 1.95, "Li–H": 2.35, "Mn–As": 2.59}, "neighbours": {"Li": "1 H at 2.35 Å and 5 As (1 at 2.65 and 4 at 2.83 Å) [LiHAs₅ octahedron, uneven bonds, angles 77 to 103°]", "Mn": "2 H at 1.95 Å (180° apart), 4 As at 2.59 Å and 4 Mn at 2.76 Å [MnH₂As₄ octahedron, angles 82 to 98°]", "As": "4 Mn at 2.59 Å and 5 Li (1 at 2.65 and 4 at 2.83 Å)", "H": "4 Mn at 1.95 Å and 2 Li at 2.35 Å"}, "shortest_distances_of_other_pairs_Å": {"Li–Mn": 3.06, "Li–Li": 3.41}, "lowest_mixture_of_other_formulas": [{"formula": "LiMnAs", "space_group": "P4/nmm", "share_of_atoms": 0.857, "formation_energy_eV_per_atom": -0.714, "structure_is_from": "the Materials Project"}, {"formula": "H2", "share_of_atoms": 0.143}], "energy_above_that_mixture_meV_per_atom": 62}, "notes_on_the_results": {"notes": ["Through its 5 As and 1 H, Li shares faces with 4 Mn, edges with 8 Li, and corners with 5 Li (Li–H/As–Li 153 to 180°) and 12 Mn. Through its 4 As and 2 H, Mn shares faces with 4 Li and 4 Mn, edges with 2 Mn, and corners with 12 Li and 2 Mn (Mn–H–Mn 180°).", "The formation energy is relative to bcc Li, antiferromagnetic δ-Mn (lower in r²SCAN than its usual form), black As (not its usual form) and H₂ molecules.", "The relaxed crystal is itself among the listed phases, one from Alexandria."]}, "run_times": {"relaxation_and_ground_state": ["The learned potential PET-OMat, first guess at the structure, which DFT may not use (7 atoms): 8 s on 4 vCPUs (Intel Xeon).", "r²SCAN single point, 7 runs: from 8 s (7 atoms, 100 k-points, spin-polarised) to 26 s (7 atoms, 972 k-points, spin-polarised) on 4 vCPUs (Intel Xeon), summing to 94 s.", "r²SCAN single point, 10 runs (spin-polarised): from 7 s (28 atoms, 128 k-points, light settings) to 36 s (28 atoms, 256 k-points) on 16 vCPUs, summing to 2.9 min.", "r²SCAN relaxation, 5 runs (spin-polarised): from 14 s (7 atoms, 400 k-points, 7 steps) to 18 s (28 atoms, 120 k-points, 6 steps) on 16 vCPUs, summing to 82 s.", "r²SCAN single point with band energies (7 atoms, 1,024 k-points, bands at 363 k-points, spin-polarised): 33 s on 16 vCPUs (Intel Xeon).", "Together these used 84 vCPU-minutes."]}}